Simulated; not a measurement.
{"formula": "CoCrPaO6", "space_group": "P-1", "property": "orbital make-up of the electronic states", "method": {"name": "r²SCAN+U (U = 2.3 eV on Co and 1 eV on Cr), with Löwdin's projections of the states", "program": "our DFT code", "known_error": "In our tests on eleven compounds of Cr to Ni, VASP's U, which acts on other orbitals than our DFT code's, gave the d states 1 to 9 points more of the valence edge, in one made the lowest empty state another band's, and moved the d states' centre up by up to 0.4 eV and the anion's p down by up to 0.6 in the five where those were compared, while another choice of orbitals often changes a share by 10 to 60% of itself."}, "notes": ["Our DFT code projects the states on free atoms' orbitals, made orthogonal by Löwdin's method, and our own script averages over energy, so counts and shares are approximate.", "A shell's centre is the mean energy of the middle 80% of its filled states, over all its element's atoms, and its marks are the means around their 10% and 90% points. Its count includes its share of the bonds, so a formally empty shell has one too.", "What a shell has below the lowest energy that is counted, as in the 2s bands of N, O and F, is left out, so its count can be short.", "Energies are from the valence-band top, and states are counted down to −12 eV. A shell may have gaps between its marks, so its centre is a mean and needn't be a level. Weight in a distant band can pull a mark far out, and the centre too.", "The U lowers the filled states of the shell that it acts on and raises the empty ones, so these figures depend on its size.", "In reality the 5f states of Pa are much changed by spin–orbit coupling and by correlation, which are left out, so their figures are only a rough guide.", "The shares of the highest filled and the lowest empty state are means over any states that are degenerate with them. Those within 0.3 eV can differ, since a flatter band nearby can outweigh that state.", "The rest of the states lies in shells that aren't named, such as most elements' outer s, or in no orbital, as between the atoms. Most metals' empty p shells aren't projected on, so their neighbours' counts and shares take in part of that weight.", "The d shell of Pa is wide enough to take in part of the neighbours' states, so its weight in the filled states can be too high.", "The remaining notes are on the crystal's structure and ground state.", "Few compounds of Pa have been made, so a missing competing phase is likelier than usual.", "In our tests on oxides, the gap in r²SCAN with a U missed measured ones by 0.5 eV on average, and was about as often too wide as too narrow.", "r²SCAN+U can choose the wrong magnetic order, or give one to a crystal that really has none.", "With a U, an order of the d orbitals can distort a crystal far more than it really does."], "caution": "The crystal's structure or ground state is in some doubt; see the notes after the results.", "values": {"filled_shells": {"Co 3d": {"electrons_per_atom": 7.1, "centre_eV": -2.82, "lower_mark_eV": -5.5, "upper_mark_eV": -0.5}, "Cr 3d": {"electrons_per_atom": 3.9, "centre_eV": -4.22, "lower_mark_eV": -5.9, "upper_mark_eV": -0.9}, "Pa 6d": {"electrons_per_atom": 1.5, "centre_eV": -4.24, "lower_mark_eV": -5.9, "upper_mark_eV": -1.7}, "Pa 5f": {"electrons_per_atom": 1.5, "centre_eV": -2.59, "lower_mark_eV": -4.8, "upper_mark_eV": -0.7}, "O 2p": {"electrons_per_atom": 4.7, "centre_eV": -3.35, "lower_mark_eV": -5.6, "upper_mark_eV": -1.1}}, "shares_within_0.3_eV_of_the_valence_band_top_percent": {"O 2p": 52, "Co 3d": 25, "Cr 3d": 10, "Pa 5f": 6, "Pa 6d": 2, "the rest": 4}, "shares_within_0.3_eV_of_the_conduction_band_bottom_percent": {"Cr 3d": 55, "O 2p": 33, "Pa 5f": 5, "Pa 6d": 2, "Co 3d": 1, "the rest": 4}, "shares_of_the_highest_filled_state_percent": {"O 2p": 64, "Co 3d": 24, "Pa 5f": 5, "Pa 6d": 2, "Cr 3d": 2, "the rest": 3}, "shares_of_the_lowest_empty_state_percent": {"Cr 3d": 57, "O 2p": 32, "Pa 5f": 4, "Pa 6d": 2, "the rest": 5}, "other_spins_edge_below_the_valence_band_top_eV": 0.16, "other_spins_edge_above_the_conduction_band_bottom_eV": 0.82, "top_and_bottom_have_opposite_spins": false}, "structure": {"cell": {"a": 5.08, "b": 5.466, "c": 8.931, "alpha": 94.44, "beta": 101.85, "gamma": 112.57}, "sites": [["Co", "1a", 0, 0, 0], ["Co", "1h", 0.5, 0.5, 0.5], ["Cr", "2i", 0.0258, 0.6395, 0.2265], ["Pa", "2i", 0.283, 0.9424, 0.6649], ["O", "2i", 0.0011, 0.6406, 0.8636], ["O", "2i", 0.1518, 0.1525, 0.4189], ["O", "2i", 0.2177, 0.2064, 0.8532], ["O", "2i", 0.246, 0.53, 0.6622], ["O", "2i", 0.3056, 0.9229, 0.1601], ["O", "2i", 0.3257, 0.7447, 0.4046]], "relaxed_in": "r²SCAN+U (U = 2.3 eV on Co and 1 eV on Cr)", "starting_structure": "a calculated one from the Alexandria database"}, "ground_state": {"method": "r²SCAN+U", "program": "our DFT code", "energy_above_hull_meV_per_atom": 169, "magnetic_order": "ferromagnetic", "kind_of_order_is_decided_in_this_method": false}, "notes_on_the_results": {"notes": ["The remaining notes are on the crystal's structure and ground state.", "The crystal's relaxation began in space group P-31c with 18 atoms in the primitive cell, and didn't keep that symmetry.", "The magnetic order is undecided, since an order that lay near or below parallel spins in rougher runs has no final run on this structure.", "The electrons with a U may settle in several states, and this is the lowest that a search found in this cell."]}, "run_times": {"this_property": ["Our DFT code, r²SCAN+U single point with density of states (36 atoms, 45 k-points, 462-point k-mesh for the density of states, spin-polarised): 6.9 min on 16 vCPUs (Intel Xeon)."]}}